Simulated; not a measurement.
{"reaction": "ScCl2(NHtBu) → ScCl2 + NHtBu", "what": "Loss of NHtBu from (tert-butylamido)dichloroscandium as a radical, in the gas", "ligands": {"NHtBu": "tert-butylamido"}, "about": "Each species is calculated as one uncharged molecule in vacuum, in its lowest form found, whatever its form in a real solid, liquid or vapour. Molecules are chosen to fill series, and some have never been made.", "series": ["Loss of NHtBu from MCl2(NHtBu) as a radical, in the gas", "Loss of X from ScCl2X as a radical, in the gas", "Loss of NHtBu from Sc(NHtBu)Z2 as a radical, in the gas"], "method": {"program": "The DFT code, in Gaussian basis sets, with all electrons and scalar relativity (X2C).", "structures": "Shapes, conformers and spins were searched with the learned potential OrbMol-v2. The lowest few of each spin were then relaxed in PBE0-D3(BJ), which also gave the harmonic vibrations. That used x2c-TZVPPall on C and H, and the energies' basis on other atoms.", "energies": "Single points on those structures, each with a search for lower electronic states, in x2c-TZVPPall (quadruple zeta from K on) with added diffuse functions, and with no counterpoise correction. Open shells are unrestricted, and so is a singlet where that lowers it. Each species has the spin that is lowest in ωB97M-V, which is the main method. ωB97M(2) is a double hybrid. Its second-order term can fail badly for a partly filled d shell, above all in the first row.", "CCSD(T)": "On restricted Hartree–Fock orbitals, in x2c-TZVPPall, plus MP2's change on going to x2c-QZVPPall with added diffuse functions. Hf to Hg instead have cc-pwCVTZ-PP and cc-pwCVQZ-PP, with core potentials. The valence is correlated, with any shells just under it, and the rest is frozen. It isn't extrapolated to a complete basis.", "thermal_terms": "An ideal gas at 1 bar, of rigid rotors with PBE0-D3(BJ)'s unscaled harmonic vibrations. The entropy of modes under about 100 cm⁻¹ is damped by Grimme's formula. Only one conformer counts, so entropies and free energies of floppy molecules are rough. All the methods share these terms, and the spin–orbit shift.", "charges_and_bond_orders": "Intrinsic charges and spin populations come from the DFT code's own form of intrinsic atomic orbitals, and bond orders are Wiberg–Mayer indices in similar orbitals.", "spin_orbit_coupling": "Only degenerate radicals' first-order lowering is counted, from their PBE0 orbitals, or for a free atom from the DFT code's built-in PBE atom."}, "check_against_measurements": "This reaction counts as unchecked, as the check had too few cases like it. On 30 measured transition metals' bond enthalpies (nearly all to F, Cl or methyl, and none of them to Zr or Hf), ωB97M-V is off by a mean of 18 kJ/mol (4.8%), and passes the marks that were set beforehand.", "check_of_the_search": "Of 139 random reactions that were searched again, with 2.5 times the effort and other random starts, 0 of 263 species and 2 of 32 saddles came out over 4 kJ/mol lower. The largest fall in a barrier was 41 kJ/mol (13%). The reaction enthalpies moved by a mean of 0.1 kJ/mol (0.04%). That leaves out 1 whose repeat hadn't ended.", "products_less_reactants": {"enthalpy_at_298_K_kJ_per_mol": {"ωB97M-V": 395.2, "PBE0-D3(BJ)": 391.1, "r²SCAN-D4": 389.5, "ωB97M(2)": 406.8, "CCSD(T)": 416.0}, "agreement": "The 5 values agree on its sign. They span 26 kJ/mol, or 7% of ωB97M-V's.", "its_parts_kJ_per_mol": {"ωB97M-V electronic energy": 404.9, "spin–orbit shift": 0.0, "PBE0-D3(BJ) zero-point energy": -10.2, "heating to 298 K": 0.5}, "PBE0-D3(BJ)_entropy_at_298_K_J_per_mol_K": 182, "ωB97M-V_Gibbs_energy_at_1_bar_kJ_per_mol": {"298 K": 341, "500 K": 302, "700 K": 262}, "D3(BJ)_dispersion's_part_of_PBE0's_value_kJ_per_mol": 13.9}, "the_broken_bond_in_PBE0-D3(BJ)": {"ligand": "NHtBu", "distances_Å": {"Sc–N": 1.938}, "bond_order": 1.1, "relaxed_force_constant_N_per_m": 301, "ligand's_intrinsic_charge_e": -0.31, "ligand's_Bader_charge_e": -0.55, "electronic_energy_to_part_the_unrelaxed_fragments_kJ_per_mol": 404, "their_relaxation_afterwards_kJ_per_mol": {"the rest": -2, "the ligand": -2}}, "ceilings_on_the_rate": {"method": "A rough ceiling, as no path was searched: the equilibrium constant, times the rate at which the two products would rejoin if every collision of hard spheres 5 Å across did so, and at most kT/h. A barrier to rejoining, a change of spin or the need to line up makes the real rate lower, perhaps by powers of ten. It's the forward rate alone, in the high-pressure limit, so a small molecule at a reactor's pressure can be far slower, and a surface far faster. The rates aren't checked against measurements, and an error of 10 kJ/mol changes one 8-fold at 300 °C. The methods share their entropies, whose error can be tenfold too, and isn't in the spread.", "200 °C": {"log10_of_the_rate_per_s": {"ωB97M-V": -24.1, "PBE0-D3(BJ)": -23.7, "r²SCAN-D4": -23.5, "ωB97M(2)": -25.4, "CCSD(T)": -26.4}, "spread_across_methods_in_powers_of_ten": 2.9, "in_ωB97M-V": {"set_by": "the products' parting", "ΔH_kJ_per_mol": 393, "log10_of_the_prefactor_of_exp(−ΔH/RT)_per_s": 19.3}}, "300 °C": {"log10_of_the_rate_per_s": {"ωB97M-V": -16.5, "PBE0-D3(BJ)": -16.1, "r²SCAN-D4": -15.9, "ωB97M(2)": -17.5, "CCSD(T)": -18.4}, "spread_across_methods_in_powers_of_ten": 2.4, "in_ωB97M-V": {"set_by": "the products' parting", "ΔH_kJ_per_mol": 392, "log10_of_the_prefactor_of_exp(−ΔH/RT)_per_s": 19.3}}, "400 °C": {"log10_of_the_rate_per_s": {"ωB97M-V": -11.1, "PBE0-D3(BJ)": -10.8, "r²SCAN-D4": -10.6, "ωB97M(2)": -12.0, "CCSD(T)": -12.7}, "spread_across_methods_in_powers_of_ten": 2.1, "in_ωB97M-V": {"set_by": "the products' parting", "ΔH_kJ_per_mol": 391, "log10_of_the_prefactor_of_exp(−ΔH/RT)_per_s": 19.3}}}, "species": [{"species": "ScCl2(NHtBu)", "name": "(tert-butylamido)dichloroscandium", "formula": "C4H10Cl2NSc", "spin": "singlet", "starts_relaxed": {"by the learned potential": 32, "by DFT, until clearly higher": 2}, "in_PBE0-D3(BJ)": {"bonds_to_the_centre": [{"ligand": "Cl", "count": 2, "distances_Å": {"Sc–Cl": 2.308}, "bond_order": 0.84, "relaxed_force_constant_N_per_m": 194, "ligand's_intrinsic_charge_e": -0.51}, {"ligand": "NHtBu", "count": 1, "distances_Å": {"Sc–N": 1.938}, "bond_order": 1.1, "relaxed_force_constant_N_per_m": 301, "ligand's_intrinsic_charge_e": -0.31}], "angles_degrees": {"Cl–Sc–Cl": [126], "Cl–Sc–N": [113, 122]}, "centre's_charge_e": {"intrinsic": 1.31, "Bader": 1.99}, "dipole_moment_D": 3.46, "highest_filled_level_eV": -7.35, "orbital_gap_eV": 5.09, "zero_point_energy_kJ_per_mol": 367.3, "entropy_at_298_K_J_per_mol_K": 450, "strongest_harmonic_infrared_bands_[cm⁻¹,km/mol]": [[447, 63], [477, 116], [595, 152], [1253, 160], [3131, 93]], "atoms_Å": "Sc 0.000 0.000 0.000; Cl -1.038 -1.372 1.537; Cl 2.217 0.630 0.042; C -2.225 0.206 -3.519; C -2.292 0.762 -2.097; C -2.827 2.192 -2.129; C -3.208 -0.110 -1.249; N -0.957 0.754 -1.507; H -1.847 -0.817 -3.511; H -3.213 0.207 -3.985; H -1.559 0.811 -4.139; H -3.825 2.226 -2.572; H -2.884 2.601 -1.119; H -2.173 2.836 -2.722; H -4.216 -0.123 -1.666; H -2.846 -1.140 -1.210; H -3.272 0.266 -0.225; H -0.336 1.331 -2.074"}}, {"species": "ScCl2", "name": "scandium dichloride", "formula": "Cl2Sc", "spin": "doublet", "⟨S²⟩_in_ωB97M-V": 0.751, "starts_relaxed": {"by the learned potential": 8, "by DFT, until clearly higher": 3}, "in_PBE0-D3(BJ)": {"bonds_to_the_centre": [{"ligand": "Cl", "count": 2, "distances_Å": {"Sc–Cl": 2.284}, "bond_order": 0.89, "relaxed_force_constant_N_per_m": 189, "ligand's_intrinsic_charge_e": -0.49}], "angles_degrees": {"Cl–Sc–Cl": [135]}, "centre's_charge_e": {"intrinsic": 0.98, "Bader": 1.46}, "centre's_intrinsic_spin_population": 1.03, "dipole_moment_D": 3.52, "highest_filled_level_eV": -5.46, "orbital_gap_eV": 2.85, "zero_point_energy_kJ_per_mol": 5.2, "entropy_at_298_K_J_per_mol_K": 300, "strongest_harmonic_infrared_bands_[cm⁻¹,km/mol]": [[350, 75], [462, 177]], "atoms_Å": "Sc 0.000 0.000 0.000; Cl 2.242 -0.283 -0.335; Cl -1.872 -0.150 -1.300"}}, {"species": "NHtBu", "name": "tert-butylaminyl radical", "formula": "C4H10N", "smiles": "CC(C)(C)[NH]", "spin": "doublet", "⟨S²⟩_in_ωB97M-V": 0.754}], "run_times": ["search over shapes, conformers and spins, with the learned potential OrbMol-v2, 3 runs (3 to 18 atoms): 13 to 124 s each on 4 vCPUs (AMD EPYC).", "PBE0-D3(BJ) relaxations and vibrations, in the DFT code (18 atoms): 272 s on 8 vCPUs (AMD EPYC).", "single points in four functionals, with PBE0's charges and bond orders, in the DFT code (18 atoms): 164 s on 8 vCPUs (AMD EPYC).", "PBE0-D3(BJ) relaxations and vibrations, in the DFT code, 2 runs (3 to 15 atoms): 48 to 293 s each on 4 vCPUs (AMD EPYC).", "single points in four functionals, with PBE0's charges and bond orders, in the DFT code, 2 runs (3 to 15 atoms): 65 to 111 s each on 4 vCPUs (AMD EPYC).", "CCSD(T) in a triple-zeta basis, and MP2 in a quadruple-zeta one, in the DFT code, 2 runs (15 to 18 atoms): 133 to 491 s each on 16 vCPUs (AMD EPYC).", "CCSD(T) in a triple-zeta basis, and MP2 in a quadruple-zeta one, in the DFT code (3 atoms): 61 s on 4 vCPUs (AMD EPYC).", "PBE0-D3(BJ) single points of the two unrelaxed fragments, in the DFT code (3 atoms): 14 s on 4 vCPUs (AMD EPYC)."]}